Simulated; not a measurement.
{"formula": "Tl2YGaI6", "space_group": "R3", "property": "electric field gradients and quadrupole couplings", "method": {"name": "r²SCAN+rVV10", "program": "dft", "known_error": "In our tests on 74 crystals, 83 quadrupole couplings of various elements lay typically 10% from the measured ones, and within 25% four times in five, though small ones can be far off."}, "notes": ["The gradients are for atoms at rest. Vzz is the tensor's principal value of largest size. A coupling is the size of eQVzz/h, for the isotope's tabulated quadrupole moment Q (Stone, IAEA, INDC(NDS)-0833, 2021). A site's number counts its element's sites in the structure's order.", "Spin–orbit coupling is left out, which can move the gradients at and beside Tl and I. In our tests it moved some heavy elements' by next to nothing, and Bi's in Bi₂Se₃ by over half.", "We haven't compared a gradient at Tl1 and Tl2 with measurement, so the known error doesn't cover it.", "The remaining notes are on the crystal's structure and ground state.", "The gap of a halide in r²SCAN+rVV10 is typically 25 to 35% too narrow, by our tests.", "With spin–orbit coupling a gap in r²SCAN+rVV10 is usually too narrow, so it needn't be nearer the real one than the gap without."], "structure": {"cell": {"a": 8.44, "c": 20.634}, "sites": [["Tl", "3a", 0, 0, 0], ["Tl", "3a", 0, 0, 0.4861], ["Y", "3a", 0, 0, 0.6996], ["Ga", "3a", 0, 0, 0.2054], ["I", "9b", 0.01, 0.405, 0.4469], ["I", "9b", 0.0682, 0.709, 0.2786]], "relaxed_in": "r²SCAN+rVV10", "starting_structure": "a calculated one from the Alexandria database"}, "values": {"sites": {"Tl1": {"Vzz_1e21_V_per_m2": 3.78, "asymmetry": 0.0}, "Tl2": {"Vzz_1e21_V_per_m2": 4.77, "asymmetry": 0.0}, "Y": {"Vzz_1e21_V_per_m2": 0.34, "asymmetry": 0.0}, "Ga": {"Vzz_1e21_V_per_m2": 0.57, "asymmetry": 0.0, "isotope": "69Ga", "quadrupole_coupling_size_MHz": 2.37, "highest_NQR_line_MHz": 1.18}, "I1": {"Vzz_1e21_V_per_m2": 14.2, "asymmetry": 0.6, "Vzz_axis": "towards a neighbouring Y", "isotope": "127I", "quadrupole_coupling_size_MHz": 236, "highest_NQR_line_MHz": 66.7}, "I2": {"Vzz_1e21_V_per_m2": 14.0, "asymmetry": 0.62, "Vzz_axis": "at 16° to its shortest bond (to Y)", "isotope": "127I", "quadrupole_coupling_size_MHz": 233, "highest_NQR_line_MHz": 65.7}}}, "ground_state": {"method": "r²SCAN+rVV10", "program": "dft", "energy_above_hull_meV_per_atom": 77, "magnetic_order": "none"}, "notes_on_the_results": {"notes": ["By Löwdin's projections, I1's p orbital along the axis of Vzz holds 1.69 electrons, and the two across it 1.80 each on average; I2's p orbital along the axis of Vzz holds 1.68 electrons, and the two across it 1.79 each on average. These counts move charge from anions to cations, so they compare only between sites with like neighbours, and to about 0.03 electron. In our tests an imbalance of under 0.2 electron followed the gradient poorly."]}, "run_times": {"this_property": ["r²SCAN+rVV10 single point with electric field gradients (10 atoms, 98 k-points): 51 s on 4 vCPUs (Intel Xeon).", "r²SCAN+rVV10 single point (10 atoms, 98 k-points): 63 s on 4 vCPUs (Intel Xeon).", "Together these used 7.6 vCPU-minutes."]}}